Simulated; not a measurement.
{"formula": "MnPdIrO6", "space_group": "P-31c", "property": "magnetic ground state among collinear orders", "method": {"name": "r²SCAN+U (U = 1.7 eV on Mn)", "program": "dft", "known_error": "On oxides and halides with a U in our tests, it told rightly whether a magnet has a net moment or is an antiferromagnet in 158 of 184, missed measured ordered moments by 0.3 μB on average, and gave an order to 10 of 11 that really have none. Its competing phases and elements may have used any of our builds. Put on one zero, their energies agreed within 0.13 meV per atom in nine of ten, but about one magnetic run in fifty ended in another state."}, "notes": ["The moments are spins alone, and a site's is that within a sphere whose radius is about 0.4 of its atom's shortest bond. That holds only a third to three quarters of a 4d or 5d ion's spin.", "The values with spin–orbit coupling rest on a further run, with no atom moved and the spins started along c. All the others leave it out.", "The polarisation is averaged over about 0.1 eV.", "The magnetic orders were compared without spin–orbit coupling, which is strong on Ir, and can change which is lowest."], "caution": "Some of these results are doubtful; see the notes after them.", "values": {"magnetic_order": "ferrimagnetic", "kind_of_order_is_decided_in_this_method": false, "net_moment_μB_per_formula_unit": 2.0, "magnetisation_T": 0.24, "site_moments_μB": {"Mn": 3.85, "Pd": 0.04, "Ir": -0.87, "O": -0.18}, "spin_polarisation_at_fermi_level_percent": 100, "whole_band_gap_of_the_insulating_spin_eV": 1.64, "with_spin_orbit": {"sizes_of_spin_moments_μB": {"Mn": 3.84, "Ir": 0.8, "O": 0.16}, "net_spin_moment_μB_per_formula_unit": 2.18}, "without_it_on_the_same_k_points": {"sizes_of_spin_moments_μB": {"Mn": 3.85, "Ir": 0.87, "O": 0.18}, "net_spin_moment_μB_per_formula_unit": 2.0}, "list_of_orders": [{"order": "parallel spins on Mn with Ir opposed", "energy_meV_per_magnetic_atom": 0}, {"order": "spins opposed in none of the Mn–Mn pairs at 4.38 Å and 2/3 at 5.07 Å", "energy_meV_per_magnetic_atom": 69}, {"order": "spins opposed in none of the Mn–Mn pairs at 4.38 Å and 1/3 at 5.07 Å", "energy_meV_per_magnetic_atom": 72}, {"order": "spins opposed in all of the Mn–Mn pairs at 4.38 Å and 2/3 at 5.07 Å", "energy_meV_per_magnetic_atom": 97}]}, "structure": {"cell": {"a": 5.074, "c": 8.756}, "sites": [["Mn", "2b", 0, 0, 0], ["Pd", "2c", "1/3", "2/3", 0.25], ["Ir", "2d", "2/3", "1/3", 0.25], ["O", "12i", 0.0084, 0.3523, 0.6283]], "relaxed_in": "r²SCAN+U (U = 1.7 eV on Mn)", "starting_structure": "a calculated one from the Alexandria database"}, "ground_state": {"method": "r²SCAN+U", "program": "dft", "energy_above_hull_meV_per_atom": 121}, "notes_on_the_results": {"notes": ["By their coarse meshes of k-points, the list's energies can be several meV off.", "Spins are opposed in all of the Ir–Mn pairs at 3.66 Å and in none of the Mn–Mn pairs at 4.38 Å.", "This is the lowest state found from 12 collinear starts. The list's distances and energies, per Mn or Ir atom, are from rougher runs with fewer k-points, on the structure relaxed from parallel spins. With the two compared states relaxed and with the full k-points, the best other state whose large spins aren't parallel lies 63 meV per Mn or Ir atom higher. The list leaves out further states, from +100 up.", "The electrons with a U may settle in several states, and this is the lowest that a search found in this cell.", "It is a half-metal, with its gap in the minority spin.", "The crystal comes out as a metal with its U, which suits insulators: a U favours moments, and an order of charges or orbitals that would open a gap can be missed."]}}